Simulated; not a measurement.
{"formula": "Ba6Au5Sn", "space_group": "Immm", "property": "Mössbauer parameters", "of": {"nucleus": "119Sn"}, "method": {"name": "r²SCAN", "program": "dft", "known_error": "In our tests its isomer shifts missed 27 measured ones by 0.12 mm/s on average, and its splittings were typically a quarter off, and too large for tin(II)."}, "notes": ["The parameters are for atoms at rest. Velocities are for the γ ray of 23.87 keV. The splitting has the sign of eQVzz, for the excited level's tabulated quadrupole moment Q of −132 mb (Stone, IAEA, INDC(NDS)-0833, 2021).", "The isomer shift is against CaSnO₃ or SnO₂, from the density at the nucleus by a straight line that is fitted to the measured shifts of 27 sites. How well it ranks similar crystals hasn't been tested.", "Spin–orbit coupling is left out, which can move the gradients at and beside Au and Sn. In our tests it moved some heavy elements' by next to nothing, and Bi's in Bi₂Se₃ by over half.", "Where the asymmetry is near 1, the signs and Vzz's axis say little."], "structure": {"cell": {"a": 5.662, "b": 8.154, "c": 17.118}, "sites": [["Ba", "4g", 0, 0.24, 0], ["Ba", "8l", 0, 0.2519, 0.3309], ["Au", "2b", 0, 0.5, 0.5], ["Au", "4i", 0, 0, 0.1673], ["Au", "4j", 0.5, 0, 0.3379], ["Sn", "2c", 0.5, 0.5, 0]], "relaxed_in": "r²SCAN", "starting_structure": "a calculated one from the Alexandria database"}, "values": {"sites": {"Sn": {"isomer_shift_mm_per_s": 2.13, "quadrupole_splitting_mm_per_s": -0.63, "Vzz_1e21_V_per_m2": 6.72, "asymmetry": 0.9, "Vzz_axis": "along a"}}}, "ground_state": {"method": "r²SCAN", "program": "dft", "energy_above_hull_meV_per_atom": 44, "magnetic_order": "none"}, "notes_on_the_results": {"notes": ["By Löwdin's projections, Sn's valence shell holds 1.40 s and 3.02 p electrons, of which the p orbital along the axis of Vzz holds 0.96 electrons, and the two across it 1.03 each on average. These counts move charge from anions to cations, so they compare only between sites with like neighbours, and to about 0.03 electron. In our tests an imbalance of under 0.2 electron followed the gradient poorly. In a few test crystals an s electron was worth about +3.6 mm/s of shift, and a p electron −0.4."]}, "run_times": {"this_property": ["r²SCAN single point with electric field gradients, 2 runs (12 atoms): 14 s (240 k-points) and 18 s (480 k-points) on 16 vCPUs (AMD EPYC).", "r²SCAN single point (12 atoms, 240 k-points): 14 s on 16 vCPUs (AMD EPYC).", "Together these used 12 vCPU-minutes."]}}